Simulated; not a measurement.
{"series": "Substitutional Co at the perfect 60° dislocation (glide set) in diamond-cubic elements", "what_changes": "the host", "about": "These values are gathered from the members' own records, and the series may have further members that aren't given here. A pair of members is compared in the methods that have both. The methods disagree on it if two put it in opposite orders, each by more than any stated margin, and it's otherwise too close to tell if one is within that margin. Signs are counted likewise. A percentage is null where the mean size is within the margin. Agreement between methods doesn't show that they're right.", "quantities": [{"quantity": "the binding energy at the best place found, with the Fermi level at mid-gap unless a note says otherwise, in eV (positive for attraction)", "methods_and_checks": ["Plane-wave PAW DFT, on periodic arrays of dislocations 1 to 4 nm apart. r²SCAN relaxed the structures, and the other methods are single points. This kind of calculation missed its small check against measurements. In Si, r²SCAN binds neutral O 44% and neutral B 90% more strongly than measured, and neutral Au 53% more weakly, though measurements average over sites. A weaker check of sites, mostly against images of nitride alloys, passed with 9 of 10: in eight cases in GaN, AlN and diamond (four from one experiment) r²SCAN puts the solute on the observed side of the core, as its size alone would, and in GaN it picks the dislocation that gathers more Al, but not the one that gathers more Mg. Binding energies in other hosts, and the charge levels, are unchecked."], "members": [{"member": "diamond", "note": "Its charge is −1 at the core and 0 in the perfect crystal.", "r²SCAN": 4.56, "HSE06": 4.88, "dielectric-dependent r²SCAN hybrid": 5.0}, {"member": "Si", "note": "Its charge is 0 at the core and −1 in the perfect crystal. In r²SCAN the clean cell would itself take up charge at that Fermi level, so the neutral line isn't the true reference there.", "r²SCAN": 1.59, "HSE06": 1.84, "dielectric-dependent r²SCAN hybrid": 1.7}], "agreement": {"margin": 0.03, "all methods": {"on_each_member's_sign": {"agree": 2, "disagree": 0}, "on_each_pair's_order": {"agree": 1, "disagree": 0}}, "HSE06 against r²SCAN": {"on_each_member's_sign": {"agree": 2, "disagree": 0}, "on_each_pair's_order": {"agree": 1, "disagree": 0}, "mean_difference": 0.285, "mean_absolute_difference_as_percent_of_the_mean_size": 9.3, "mean_absolute_difference_in_changes_between_members_as_percent_of_their_mean_size": 2.4}, "dielectric-dependent r²SCAN hybrid against r²SCAN": {"on_each_member's_sign": {"agree": 2, "disagree": 0}, "on_each_pair's_order": {"agree": 1, "disagree": 0}, "mean_difference": 0.275, "mean_absolute_difference_as_percent_of_the_mean_size": 8.9, "mean_absolute_difference_in_changes_between_members_as_percent_of_their_mean_size": 11.1}}}]}